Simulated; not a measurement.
{"formula": "K3VO4", "space_group": "I-42m", "property": "large polarons", "method": {"name": "r²SCAN, by Fröhlich's model and Feynman's solution of it, from the band masses, the Born charges and the vibrations at Γ", "program": "dft", "known_error": "In our tests on six simple semiconductors and halides, the electrons' coupling lay within 20% of the value that follows from measurements in five (listed by Devreese, arXiv:cond-mat/0004497) and was half of it in CuCl (whose measured phonon we took from memory), and holes, edges of d or f bands and compounds of Pb, Bi or Po weren't tested."}, "notes": ["Masses are in electron masses, at the polar phonons' energy from each band edge, and α is the Fröhlich coupling. The model leaves out short-range forces, which can trap a carrier whatever its α.", "Here k is in the reciprocal vectors of the cell that is given.", "The remaining notes are on the crystal's structure and ground state.", "In a chromate or an alkali metal's vanadate, the gap in r²SCAN can be too wide, as four were by 15 to 23% in our tests."], "caution": "Some of these results are doubtful; see the notes after them.", "structure": {"cell": {"a": 5.596, "c": 10.262}, "sites": [["K", "2a", 0, 0, 0], ["K", "4d", 0, 0.5, 0.25], ["V", "2b", 0, 0, 0.5], ["O", "8i", 0.1787, 0.1787, 0.4045]], "relaxed_in": "r²SCAN", "starting_structure": "a calculated one from the Materials Project"}, "values": {"electron_frohlich_coupling": null, "electron_polaron_binding_meV": null, "electron_polaron_mass_m_e": null, "hole_frohlich_coupling": 12.8, "hole_polaron_binding_meV": null, "hole_polaron_mass_m_e": null, "mean_longitudinal_polar_phonon_meV": 39}, "ground_state": {"method": "r²SCAN", "program": "dft", "energy_above_hull_meV_per_atom": 71, "magnetic_order": "none"}, "notes_on_the_results": {"notes": ["ε∞ is 2.48 and ε₀ is 5.92, and 1/ε∞ − 1/ε₀, as a mean over directions, is 0.234. The longitudinal polar modes that screen most lie between 18 and 107 meV. One mean stands for them only roughly.", "Electrons, at Γ: the conductivity mass is 0.91, and α uses ⟨√m⟩² = 0.92. Summed over the polar modes, α is 4.50, and with a mean phonon of 39 meV the length √(ħ/2mω) is 10.3 Å. The polaron is bound by 186 meV, and its mass is 2.9. None of these numbers for the electrons counts as a value, since in r²SCAN another valley at the zone-boundary point k = (0, 0, 1), or a flat stretch of the band, lies within 0.05 eV of their edge, and the model leaves that out.", "Holes, at the zone-boundary point k = (0, 0, 1): the conductivity mass is 6.1, and α uses ⟨√m⟩² = 7.4. Summed over the polar modes, α is 12.81, and with a mean phonon of 39 meV the length √(ħ/2mω) is 3.6 Å. The polaron is bound by 786 meV, and its mass is 7700. With the band's anisotropy, the coupling is taken to add to the polaron's mass as α = 16.60 would in a round band. By direction and band, the masses run from about 2.6 to 15 or more, so one mass stands for them only roughly. The polaron's binding and mass count as no value, since so strongly coupled a carrier may well trap itself and hop, which a large polaron's model doesn't describe. Another valley at Γ, 0.08 eV further from the gap, is left out.", "The remaining notes are on the crystal's structure and ground state.", "The crystal's relaxation moved far from the starting structure.", "The crystal lies 71 meV per atom above another structure of this formula, one built by analogy with a form of K₃PO₄, in space group Pnma.", "Another structure of this formula, one from the Materials Project in space group P2_13, lies 55 meV per atom below the crystal."]}, "run_times": {"this_property": ["r²SCAN DFPT Γ-point phonons, permittivity and Born charges with their ground state (8 atoms, 75 k-points, further k-points of its own for the field's response): 11 s on 16 vCPUs (AMD EPYC).", "r²SCAN single point with band energies, 6 runs (8 atoms, 75 k-points): from 4 s (bands at 3 k-points) to 13 s (bands at 49 k-points) on 4 vCPUs (Intel Xeon), summing to 56 s.", "Together these used 6.7 vCPU-minutes."]}}